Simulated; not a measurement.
{"formula": "AgCu2NbSe4", "space_group": "P-42m", "property": "self-trapping of a carrier as a small polaron", "of": {"carrier": "hole"}, "method": {"name": "r²SCAN+rVV10 supercell at one k-point, searched from several distortions in PBEsol, with the carrier's self-interaction avoided by taking its energy from an orbital of the distorted, neutral cell and its forces from a run with a twentieth of it", "program": "VASP 6.6.1, with our DFT code for the permittivities", "known_error": "In 34 cases in oxides and halides, of which only three were free holes, it agreed with measurement on whether a carrier traps itself."}, "notes": ["A starting distortion around a single atom was calculated for Se and Cu, and for no other element.", "The remaining notes are on the crystal's structure and ground state.", "r²SCAN+rVV10 puts Cu's and Ag's filled d levels too high, so such a compound's gap is typically 0.6 to 1.1 eV too narrow, and can close."], "structure": {"cell": {"a": 5.649, "c": 6.034}, "sites": [["Ag", "1a", 0, 0, 0], ["Cu", "2f", 0.5, 0, 0.5], ["Nb", "1c", 0, 0, 0.5], ["Se", "4n", 0.2566, 0.2566, 0.274]], "relaxed_in": "r²SCAN+rVV10", "starting_structure": "a calculated one, made by putting other elements into a structure from the Materials Project or the Crystallography Open Database and relaxing it with the learned potential PET-OMat"}, "values": {"trapping_energy_eV": 0.0}, "ground_state": {"method": "r²SCAN+rVV10", "program": "our DFT code", "energy_above_hull_meV_per_atom": 0, "magnetic_order": "none"}, "notes_on_the_results": {"notes": ["The supercell has 48 atoms, and its images lie 10.0 Å apart. In that cell, at one mean-value k-point, away from Γ, VASP relaxed four starting distortions with PBEsol, in which none bound the hole, and then the likeliest of them with r²SCAN+rVV10. In r²SCAN+rVV10, at that k-point, the undistorted cell's highest filled orbital is 49% on Se, 36% on Cu and 15% on Ag, counting only what lies within spheres about the atoms.", "No self-trapped hole was found. From the likeliest starting structure it spread too far to count as localised in both functionals, even when the forces that it exerts on the atoms were artificially increased. So the trapping energy is given as 0. A large polaron, wider than the cell, isn't ruled out."]}, "run_times": {"this_property": ["Our DFT code, r²SCAN single point, 2 runs (8 atoms): 7 s (48 k-points) and 19 s (192 k-points) on 4 vCPUs (AMD EPYC).", "Our DFT code, r²SCAN single point with band energies, 2 runs (8 atoms, 48 k-points): 14 s (bands at 20 k-points) and 38 s (bands at 41 k-points) on 4 vCPUs.", "Our DFT code, r²SCAN DFPT Γ-point phonons, permittivity and Born charges with their ground state (8 atoms, 5×5×5 k-mesh, further k-points of its own for the field's response): 36 s on 16 vCPUs (Intel Xeon)."]}}